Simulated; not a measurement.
{"formula": "In2F3", "space_group": "P-1", "property": "band gap under pressure", "method": {"name": "r²SCAN, from cells of slightly less and more volume with the shape and atoms relaxed, at 0 K", "program": "dft", "known_error": "In our tests of r²SCAN on nine mostly stiff crystals without moments, the gap's dE/d ln V was on average 1.0 eV from the measured one and its dE/dP 7 meV per GPa, though a soft crystal's error per GPa can be many times that."}, "caution": "Some of these results are doubtful; see the notes after them.", "values": {"gap_slope_with_pressure_meV_per_GPa": 16.7, "gap_slope_with_log_volume_eV": -0.47, "least_direct_gap_slope_with_log_volume_eV": 2.84, "hydrostatic_bulk_modulus_GPa": 28.3}, "structure": {"cell": {"a": 4.383, "b": 5.895, "c": 7.758, "alpha": 103.74, "beta": 103.54, "gamma": 100.71}, "sites": [["In", "2i", 0.0661, 0.0866, 0.2376], ["In", "2i", 0.324, 0.4244, 0.8134], ["F", "2i", 0.1342, 0.4648, 0.2207], ["F", "2i", 0.2344, 0.252, 0.5333], ["F", "2i", 0.4051, 0.7699, 0.7502]], "relaxed_in": "r²SCAN", "starting_structure": "a calculated one from the Alexandria database"}, "ground_state": {"method": "r²SCAN", "program": "dft", "energy_above_hull_meV_per_atom": 25, "band_gap_eV": 0.47, "magnetic_order": "none"}, "notes_on_the_results": {"notes": ["With 2% less and more volume (steps of 0.02 in ln V), and the shape and atoms relaxed, the pressure changes by +0.60 and −0.54 GPa, which is a bulk modulus of 28.3 GPa. Each 1% of volume changes a by 0.28%, b by 0.38% and c by 0.44%, and the angles too.", "The r²SCAN gap changes by +10 meV when squeezed and by −9 meV when stretched, so dE/d ln V is −0.47 eV and dE/dP is 16.7 meV per GPa.", "The least direct gap changes by −61 meV when squeezed and by +53 meV when stretched, so its dE/d ln V is 2.84 eV and its dE/dP is −100.3 meV per GPa.", "A slope of under 1 eV in the volume is within the method's error, so even its sign is unsure.", "The remaining notes are on the crystal's structure and ground state.", "Another structure of this formula, one from Alexandria in space group C2/m, lies 24 meV per atom below the crystal.", "In r²SCAN, a gap as narrow as this crystal's is often half the real one, or less."]}, "run_times": {"this_property": ["r²SCAN relaxation in a fixed cell, 11 runs (10 atoms, 240 k-points): from 11 s (1 step) to 57 s (8 steps) on 16 vCPUs, summing to 4.6 min.", "r²SCAN single point with band energies, 3 runs (10 atoms, 140 k-points): from 8 s (bands at 92 k-points) to 10 s (bands at 108 k-points) on 16 vCPUs, summing to 27 s.", "Together these used 81 vCPU-minutes."]}}